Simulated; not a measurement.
{"formula": "V4Cr2Ga3C3", "space_group": "C2/c", "property": "orbital make-up of the electronic states", "method": {"name": "r²SCAN, with Löwdin's projections of the states", "program": "our DFT code", "known_error": "In our tests on 61 crystals, our DFT code and VASP agreed within 0.05 eV on a centre and 1 point on a share nine times in ten, but another choice of orbitals often changes a share by 10 to 60% of itself, and typically moves a centre by 0.1 eV, or by 0.3 for an early metal's d and 0.7 for a metal's p."}, "notes": ["Our DFT code projects the states on free atoms' orbitals, made orthogonal by Löwdin's method, and our own script averages over energy, so counts and shares are approximate.", "A shell's centre is the mean energy of the middle 80% of its filled states, over all its element's atoms, and its marks are the means around their 10% and 90% points. Its count includes its share of the bonds, so a formally empty shell has one too.", "Energies are from the Fermi level, and states are counted down to −17 eV. A shell may have gaps between its marks, so its centre is a mean and needn't be a level. Weight in a distant band can pull a mark far out, and the centre too.", "Densities of states are of both spins, and are converged to about 5%, except beside narrow peaks and in dips. Those at the Fermi level are averaged over about 0.1 eV, so beside a steep edge they take in its tail.", "The rest of the states lies in shells that aren't named, such as most elements' outer s, or in no orbital, as between the atoms. Most metals' empty p shells aren't projected on, so their neighbours' counts and shares take in part of that weight.", "The remaining notes are on the crystal's structure and ground state.", "r²SCAN puts the magnetic metals Cr, Fe and Co too low in energy beside many of their compounds, so one that has been made can seem unstable, most of all where that element is among its competing phases.", "r²SCAN can give a metal moments that are too large, or that the real one lacks, and can choose the wrong order."], "structure": {"cell": {"a": 8.785, "b": 5.074, "c": 12.959, "beta": 103.06}, "sites": [["V", "8f", 0.1115, 0.086, 0.0854], ["V", "8f", 0.223, 0.0822, 0.4148], ["Cr", "8f", 0.0533, 0.4176, 0.9137], ["Ga", "4e", 0, 0.9084, 0.25], ["Ga", "8f", 0.1623, 0.4207, 0.2506], ["C", "4c", 0.25, 0.25, 0], ["C", "8f", 0.084, 0.2476, 0.5]], "relaxed_in": "r²SCAN", "starting_structure": "a calculated one from the Open Quantum Materials Database"}, "values": {"filled_shells": {"V 3d": {"electrons_per_atom": 3.9, "centre_eV": -2.65, "lower_mark_eV": -6.6, "upper_mark_eV": -0.4}, "Cr 3d": {"electrons_per_atom": 5.1, "centre_eV": -2.53, "lower_mark_eV": -6.2, "upper_mark_eV": -0.4}, "Ga 4s": {"electrons_per_atom": 1.1, "centre_eV": -6.6, "lower_mark_eV": -9.6, "upper_mark_eV": -3.2}, "Ga 4p": {"electrons_per_atom": 2.3, "centre_eV": -3.5, "lower_mark_eV": null, "upper_mark_eV": -1.3}, "C 2p": {"electrons_per_atom": 3.3, "centre_eV": -4.67, "lower_mark_eV": -6.2, "upper_mark_eV": -3.1}}, "states_at_the_fermi_level_per_eV_per_atom": 0.43, "mean_states_per_eV_per_atom_in_ranges_from_the_fermi_level": {"−1.5 to 0 eV": 0.49, "−0.3 to 0 eV": 0.61, "0 to 0.3 eV": 0.36, "0 to 1.5 eV": 0.74}, "shares_at_the_fermi_level_percent": {"V 3d": 56, "Cr 3d": 33, "Ga 4p": 5, "C 2p": 3, "the rest": 2}, "states_at_the_fermi_level_per_eV_per_atom_of_its_element": {"V 3d": 0.72, "Cr 3d": 0.84, "Ga 4s": 0.008, "Ga 4p": 0.093, "C 2p": 0.053}}, "ground_state": {"method": "r²SCAN", "program": "our DFT code", "energy_above_hull_meV_per_atom": 25, "magnetic_order": "antiferromagnetic"}, "notes_on_the_results": {"notes": ["Part of Ga 4p lies far down, among the s bands, which pull its lower mark down to −8.2 eV, so that isn't given as a value.", "Within 1.5 eV of the Fermi level the density of states, per eV and atom and averaged over about 0.1 eV, is highest (1.11) at +1.35 eV. Within 1.5 eV of the Fermi level it is lowest (0.28) at +0.10 eV."]}, "run_times": {"this_property": ["Our DFT code, r²SCAN single point with density of states (24 atoms, 192 k-points, 1,350-point k-mesh for the density of states, spin-polarised): 19 min on 16 vCPUs (Intel Xeon)."]}}